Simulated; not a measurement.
{"material": "amorphous Ho₀.₇Ta₀.₃O₁.₈ on GaN", "family": "amorphous insulators on GaN and silicon carbide", "design": {"channel": "GaN", "host": "Ho", "guest": "Ta", "share": 0.3, "nitrogen": 0}, "what": "one cell of amorphous Ho₀.₇Ta₀.₃O₁.₈", "formula": "Ho24Ta10O61", "method": "Quenched from the melt with the learned potential PET-MAD, which also gave the vibrations, and relaxed with its cell in r²SCAN (our DFT code). The gap with vibrations is from one snapshot, so its difference from the gap at rest is noisy. A gap is at Γ. It passes over one filled level for every 20 anions, and up to as many empty ones that are spread over fewer than ten atoms. The optical permittivity is from r²SCAN in VASP.", "check_against_measurements": {"summary": "Barriers for holes were compared with 18 photoemission values from three groups, mostly of simple oxides on GaN. A change of insulator within one group's values was 0.63 eV off, against 1.03 eV for predicting no change, but among the metal oxides alone it was hardly better than predicting no change. Barriers for electrons failed the same check (1.6 eV off, no better than no change), and oxynitrides, the interface's own dipole and the other properties are unchecked.", "properties": {"barrier for holes": {"bar": "missed, with an error in a change of 0.63 eV, where 0.5 was allowed and predicting no change gives 1.03", "least_change_taken_as_resolved": "0.65 eV"}}, "failed": {"barrier for electrons": "an error in a change of 1.63 eV, against a bar of 0.50 and 1.60 for predicting no change"}}, "known_limit": "Against 12 measured cases on GaN and SiC, ten of this method's conduction edges were within about 0.8 eV, as often high as low. MgO's was about 3 eV too low, and that of an oxide of Al and Ti 1.5 eV too high. So a change in the barrier for electrons between insulators was no better than predicting none. Where our DFT code holds a lanthanide's 4f shell in the core, it uses pslibrary's PAW files with an added f projector. That projector was set by agreement with VASP, so a repeat in VASP isn't wholly independent.", "caveats": ["The learned potential treated Ho as Y. DFT has Ho with its 4f shell in the core, so the edges leave out any 4f levels.", "By our own rule, a cell is partly crystallised if its cations' strongest Bragg peak is over half a perfect crystal's. Glassy ones have 0.15 to 0.4 of it, and some lie between.", "The hybrid's gaps of these glasses can miss those of real films by about 2 eV either way. Silica's is 9.9 eV against a measured 8.9 (Afanas'ev and Stesmans, 2000), and MgO's barriers on GaN are 2.3 eV for holes and 0.1 for electrons, against a measured 1.2 and 2.8 (Supardan and colleagues, 2019)."], "quench_ps": 13.8, "partly_crystallised": false, "density_g_cm3": 8.901, "optical_permittivity_zz": 4.154, "gap_ev": {"r2scan": 4.383, "hse06": 5.465, "dielectric_dependent_pbe0": 6.148, "dielectric_dependent_pbe0_with_vibrations": 5.803}, "cations": {"Ho": {"anions_around": 7.167, "median_bond_angstrom": 2.313}, "Ta": {"anions_around": 5.9, "median_bond_angstrom": 1.972}}, "largest_force_left_ev_angstrom": 0.014, "structure_from_learned_potential": {"lattice_angstrom": [[11.015, 0.0, 0.0], [0.0, 11.015, 0.0], [0.0, 0.0, 11.015]], "sites_fractional": [["Ho", 0.9357, 0.9033, 0.4041], ["O", 0.5054, 0.1338, 0.8743], ["Ho", 0.1471, 0.7202, 0.5748], ["Ho", 0.1677, 0.4321, 0.1031], ["O", 0.9829, 0.5207, 0.5606], ["Ho", 0.0402, 0.7393, 0.1634], ["Ho", 0.702, 0.7094, 0.2507], ["O", 0.3533, 0.6936, 0.9168], ["O", 0.2059, 0.5462, 0.4567], ["O", 0.8466, 0.4685, 0.8912], ["O", 0.2057, 0.8594, 0.1563], ["O", 0.4344, 0.9457, 0.9915], ["O", 0.7611, 0.7902, 0.4455], ["Ho", 0.3694, 0.162, 0.0239], ["O", 0.613, 0.7905, 0.8761], ["Ho", 0.1714, 0.333, 0.7865], ["O", 0.2751, 0.0924, 0.1908], ["Ho", 0.9277, 0.273, 0.9502], ["O", 0.5127, 0.1715, 0.2095], ["O", 0.0726, 0.0282, 0.2991], ["O", 0.5471, 0.32, 0.9959], ["Ta", 0.8871, 0.4842, 0.2271], ["O", 0.8481, 0.6148, 0.1181], ["Ta", 0.1368, 0.0148, 0.1154], ["Ho", 0.9471, 0.1909, 0.2824], ["O", 0.0749, 0.5173, 0.7816], ["O", 0.7078, 0.028, 0.882], ["Ta", 0.55, 0.9503, 0.866], ["O", 0.0266, 0.8935, 0.0127], ["O", 0.5289, 0.0395, 0.4311], ["O", 0.7826, 0.0804, 0.3193], ["Ta", 0.1313, 0.1216, 0.5517], ["O", 0.9655, 0.1329, 0.5049], ["O", 0.2861, 0.597, 0.696], ["Ho", 0.7258, 0.6253, 0.9372], ["O", 0.7809, 0.9428, 0.6576], ["O", 0.9173, 0.3691, 0.3728], ["O", 0.5685, 0.5338, 0.8673], ["O", 0.1566, 0.1308, 0.7176], ["Ho", 0.3366, 0.4374, 0.5815], ["O", 0.5795, 0.6533, 0.0965], ["O", 0.4774, 0.9413, 0.7109], ["Ho", 0.8501, 0.9855, 0.0412], ["O", 0.7851, 0.2173, 0.09], ["O", 0.0304, 0.5573, 0.2829], ["Ho", 0.3478, 0.2534, 0.3051], ["O", 0.1241, 0.2922, 0.9645], ["O", 0.3226, 0.587, 0.1601], ["Ta", 0.7882, 0.7801, 0.6224], ["O", 0.9911, 0.1145, 0.1011], ["O", 0.7364, 0.2534, 0.8552], ["O", 0.2872, 0.1275, 0.4673], ["Ho", 0.6256, 0.4786, 0.473], ["O", 0.6271, 0.2044, 0.6338], ["O", 0.3922, 0.8063, 0.2908], ["O", 0.7524, 0.4359, 0.6413], ["O", 0.1106, 0.6176, 0.0143], ["Ho", 0.5282, 0.8302, 0.4633], ["O", 0.095, 0.7848, 0.3655], ["Ho", 0.4053, 0.7807, 0.0967], ["O", 0.9555, 0.7868, 0.5757], ["O", 0.6052, 0.8809, 0.2695], ["O", 0.1403, 0.7724, 0.7814], ["O", 0.9336, 0.0767, 0.8578], ["Ho", 0.5796, 0.3558, 0.7643], ["Ta", 0.6521, 0.1842, 0.9902], ["O", 0.9557, 0.3118, 0.7415], ["Ho", 0.4482, 0.4943, 0.0299], ["Ta", 0.8975, 0.4789, 0.7248], ["O", 0.3388, 0.3355, 0.1243], ["Ho", 0.246, 0.9159, 0.3633], ["O", 0.2807, 0.4657, 0.9105], ["Ho", 0.8093, 0.1364, 0.7013], ["Ho", 0.4577, 0.1177, 0.6151], ["O", 0.1516, 0.3333, 0.3073], ["O", 0.873, 0.8445, 0.2098], ["Ho", 0.4756, 0.6682, 0.7459], ["O", 0.3326, 0.7792, 0.5097], ["O", 0.3773, 0.2884, 0.7041], ["O", 0.209, 0.0523, 0.9625], ["O", 0.9604, 0.367, 0.1309], ["O", 0.6152, 0.7368, 0.6213], ["O", 0.651, 0.0277, 0.095], ["Ta", 0.6197, 0.0493, 0.2758], ["O", 0.1489, 0.3237, 0.5561], ["O", 0.7348, 0.5061, 0.3032], ["O", 0.5119, 0.4994, 0.633], ["Ho", 0.0919, 0.9637, 0.8278], ["Ta", 0.1966, 0.6251, 0.8627], ["Ho", 0.362, 0.6184, 0.3466], ["O", 0.4374, 0.4074, 0.4089], ["O", 0.5549, 0.6427, 0.3892], ["O", 0.8263, 0.6592, 0.7495], ["O", 0.1351, 0.9517, 0.5519], ["Ta", 0.0727, 0.4327, 0.4397]]}, "structure_after_r2scan": {"lattice_angstrom": [[10.973, 0.04, -0.169], [0.04, 10.983, -0.089], [-0.169, -0.089, 10.443]], "sites_fractional": [["Ho", 0.9391, 0.9205, 0.4243], ["O", 0.4578, 0.0748, 0.8412], ["Ho", 0.142, 0.6778, 0.5685], ["Ho", 0.1566, 0.4221, 0.1032], ["O", 0.0059, 0.5135, 0.5513], ["Ho", 0.0295, 0.7289, 0.1806], ["Ho", 0.7111, 0.7203, 0.2715], ["O", 0.3259, 0.7115, 0.9156], ["O", 0.2166, 0.5257, 0.4317], ["O", 0.7844, 0.5088, 0.8435], ["O", 0.2076, 0.8417, 0.1704], ["O", 0.5334, 0.8119, 0.9234], ["O", 0.7493, 0.8187, 0.4785], ["Ho", 0.3302, 0.18, 0.9635], ["O", 0.77, 0.8329, 0.866], ["Ho", 0.1636, 0.3534, 0.7652], ["O", 0.291, 0.0833, 0.1533], ["Ho", 0.9528, 0.2356, 0.9287], ["O", 0.5457, 0.1745, 0.2045], ["O", 0.0853, 0.0167, 0.2969], ["O", 0.5184, 0.2955, 0.9609], ["Ta", 0.85, 0.4642, 0.2], ["O", 0.8327, 0.6162, 0.112], ["Ta", 0.1425, 0.9915, 0.0997], ["Ho", 0.9511, 0.1765, 0.2717], ["O", 0.0462, 0.5107, 0.8093], ["O", 0.6551, 0.0495, 0.9658], ["Ta", 0.5748, 0.9471, 0.8273], ["O", 0.0248, 0.8747, 0.0073], ["O", 0.5386, 0.0373, 0.4346], ["O", 0.7885, 0.0719, 0.4015], ["Ta", 0.1442, 0.1279, 0.5535], ["O", 0.9816, 0.1365, 0.4946], ["O", 0.2593, 0.5552, 0.7001], ["Ho", 0.6901, 0.6603, 0.9459], ["O", 0.6849, 0.982, 0.6883], ["O", 0.911, 0.3543, 0.3559], ["O", 0.5384, 0.5486, 0.8747], ["O", 0.1373, 0.1397, 0.7283], ["Ho", 0.3462, 0.4174, 0.5697], ["O", 0.576, 0.6542, 0.1194], ["O", 0.4585, 0.9139, 0.6754], ["Ho", 0.8432, 0.9632, 0.0245], ["O", 0.7063, 0.3728, 0.1445], ["O", 0.0279, 0.5304, 0.2593], ["Ho", 0.3578, 0.2283, 0.288], ["O", 0.1478, 0.2737, 0.9505], ["O", 0.3344, 0.6006, 0.1609], ["Ta", 0.7824, 0.8099, 0.6674], ["O", 0.9996, 0.0988, 0.0832], ["O", 0.7519, 0.268, 0.9092], ["O", 0.3013, 0.1143, 0.4675], ["Ho", 0.6282, 0.4684, 0.4581], ["O", 0.6289, 0.2231, 0.6451], ["O", 0.4099, 0.8163, 0.3137], ["O", 0.7591, 0.4257, 0.6078], ["O", 0.1012, 0.6133, 0.031], ["Ho", 0.5331, 0.8357, 0.4964], ["O", 0.0823, 0.7731, 0.3897], ["Ho", 0.4134, 0.7804, 0.1023], ["O", 0.9123, 0.9254, 0.6357], ["O", 0.6232, 0.9051, 0.2171], ["O", 0.1202, 0.7532, 0.7632], ["O", 0.9048, 0.0625, 0.8421], ["Ho", 0.6234, 0.3886, 0.773], ["Ta", 0.6561, 0.2214, 0.0429], ["O", 0.9444, 0.3127, 0.7315], ["Ho", 0.4446, 0.4836, 0.0408], ["Ta", 0.8934, 0.4877, 0.7064], ["O", 0.3374, 0.331, 0.1204], ["Ho", 0.2431, 0.9017, 0.3807], ["O", 0.2688, 0.4715, 0.9258], ["Ho", 0.8144, 0.1324, 0.647], ["Ho", 0.4626, 0.1205, 0.6308], ["O", 0.1479, 0.3019, 0.2926], ["O", 0.872, 0.8479, 0.226], ["Ho", 0.4381, 0.675, 0.7383], ["O", 0.3349, 0.7369, 0.5324], ["O", 0.3553, 0.278, 0.7123], ["O", 0.2093, 0.0114, 0.9356], ["O", 0.9534, 0.3484, 0.1064], ["O", 0.6207, 0.7412, 0.6807], ["O", 0.7735, 0.125, 0.1625], ["Ta", 0.6443, 0.0538, 0.2959], ["O", 0.1551, 0.3157, 0.5452], ["O", 0.7732, 0.5419, 0.3408], ["O", 0.5126, 0.5023, 0.6263], ["Ho", 0.0697, 0.9471, 0.7902], ["Ta", 0.1804, 0.6248, 0.8769], ["Ho", 0.3795, 0.6176, 0.3569], ["O", 0.4456, 0.3944, 0.3904], ["O", 0.569, 0.6495, 0.4089], ["O", 0.8783, 0.6697, 0.6762], ["O", 0.1412, 0.9523, 0.5637], ["Ta", 0.0707, 0.4229, 0.4079]]}, "run_times": ["r²SCAN and HSE06 on the channel's crystal in our DFT code (4 atoms): 11 s on 16 vCPUs (Intel Xeon).", "melt, quench and vibrations of the glass with PET-MAD, 6 runs (95 atoms): 1,827 to 1,907 s each on 4 vCPUs (AMD EPYC).", "r²SCAN relaxation of the glass in our DFT code, 6 runs (95 atoms): 103 to 598 s each on 16 vCPUs (AMD EPYC).", "levels of the glass in our DFT code, once with HSE06 and twice with dielectric-dependent PBE0, 6 runs (95 atoms): 207 to 459 s each on 16 vCPUs (AMD EPYC, Intel Xeon).", "melt and quench of the insulator on the channel with PET-MAD, 10 runs (278 atoms): 1,091 to 1,837 s each on 16 vCPUs (AMD EPYC, Intel Xeon).", "r²SCAN relaxation of the stack in our DFT code, 10 runs (368 atoms): 366 to 1,556 s each on 16 vCPUs (AMD EPYC, Intel Xeon)."]}